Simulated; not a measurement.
{"property": "migration barrier of a dopant or an impurity", "host": "ZnS", "host_structure": "zinc-blende", "guest": "In", "defect": "interstitial In", "charge": 3, "unpaired_electrons": 0, "choice_of_charge": "A rough first look in r²SCAN tried the charges +3 and +1. This one was taken as the lowest of those over part of the gap. It needn't be the stable one at a given Fermi level.", "definition": "The highest point of the lowest path that was found on which the guest can travel without end in at least one direction, counted from the defect's lowest form (a form is a relaxed local minimum), at a fixed charge and spin. As for diffusion in equilibrium, the path needn't pass through that form, though a guest that starts there has to get out of it first. The guest may take a host atom's site while that atom stays beside it (within 3.3 Å for the lowest form, unless the path has a lower one, and about 4.7 Å on the way, or 0.3 Å more in the larger cell). It leaves out the energy to form the defect, and any trapping at others.", "method": "Plane-wave PAW DFT in our DFT code, on the host's r²SCAN lattice, with the supercell fixed and all atoms free. Forms were relaxed from many starts and joined by climbing-image elastic bands, in r²SCAN at 420 eV, in 64 sites with 2×2×2 k-points. The search then went on from its low forms and hops in 216 sites with one mean-value k-point. In all it took 81 relaxations and 52 bands in r²SCAN. r²SCAN's barrier is from single points on the deciding structures, at 520 eV with 2×2×2 k-points. HSE06's adds to each of those the change from r²SCAN to HSE06 in the 64-site cell, where both relaxed the forms and the bands. HSE06 had no search of its own. The barrier has no spin polarisation. Single points at 420 eV, with the searches' k-points, then tested the lowest form and the highest saddle against r²SCAN's triplet and, if that lay under 2.5 eV above, against a start with opposite spins. Warnings about magnetism can come from those. A charged cell has a uniform background, and no correction, which would nearly cancel in a barrier. There is no zero-point, thermal, spin–orbit or added dispersion term.", "known_errors": "Against measured barriers of interstitials, r²SCAN missed 13 in covalent semiconductors, mostly silicon, by 0.11 eV on average (at worst 0.75 too low); 5 of H, Li and He in TiO₂, SnO₂ and In₂O₃ by 0.42 eV on average (at worst 1.15 too low); and 10 loosely measured ones, most in nitrides, by 0.43 eV on average (at worst 1.15 too low). HSE06 did about as well. None was of a halogen or in HfO₂, ZrO₂ or Al₂O₃, and a measured barrier can include trapping or be along a harder direction. The search can miss a lower form or path. A second one, with other random starts and twice the effort, moved 3 of 97 barriers by over 0.1 eV. VASP, on the same structures, came within 0.02 eV of 18 r²SCAN barriers of closed-shell defects in hosts with a gap, on average, and 0.11 at worst.", "doubts": ["Some of these results are doubtful; see the notes after them."], "migration_barrier_eV": {"r2SCAN": 1.56, "HSE06": 1.6}, "r2SCAN_barrier_is_for_travel": "in all three dimensions", "directions": {"about": "These are r²SCAN's as relaxed, and those by extent count from form A. Directions and planes are in the conventional cell, and stand for their equivalents, which together may span more dimensions than one path does. All but the lowest had a lighter search, and so are upper bounds.", "r2SCAN_barriers_by_extent_of_travel_eV": {"in all three dimensions": 1.56}, "if_it_never_rests_on_a_host_site": {"r2SCAN_barrier_eV": 0.53, "from_a_form_whose_r2SCAN_energy_is_eV": 1.14, "which_is": "In between the sites. Nearest to the guest are 4 S at 2.42 Å and 6 Zn at 3.00 Å."}}, "path": {"about": "Structures and energies here are r²SCAN's as relaxed, before the final single points, and energies count from form A. A letter stands for all of a form's copies by symmetry, and a hop may be taken either way. Up to five of the lowest forms are listed, with those on the path. Other atoms than those named may lie well off their sites.", "forms": {"A": {"r2SCAN_energy_eV": 0.0, "is": "In on a site of Zn, with a displaced Zn atom 3.0 Å from it. Nearest to the guest are 4 S at 2.41 to 2.54 Å."}, "B": {"r2SCAN_energy_eV": 1.14, "is": "In between the sites. Nearest to the guest are 4 S at 2.42 Å and 6 Zn at 3.00 Å."}, "C": {"r2SCAN_energy_eV": 1.4, "is": "In between the sites. Nearest to the guest are 6 S at 2.67 Å and 4 Zn at 2.71 Å."}, "D": {"r2SCAN_energy_eV": 1.44, "is": "In between the sites. Nearest to the guest are 6 S at 2.50 to 2.91 Å and 4 Zn at 2.73 to 2.80 Å."}}, "hops": [{"hop": 1, "between": ["C", "A"], "largest_moves": "Zn by 2.6 Å and In by 2.2 Å", "r2SCAN_energies_along_it_eV": [1.4, 1.44, 1.47, 1.56, 1.35, 0.92, 0.32, 0.0], "is_the_highest": true}], "a_sequence_of_hops_that_repeats": [1, 1], "at_the_highest_saddle": "Nearest to the guest are 3 S at 2.39 to 2.52 Å, 2 Zn at 2.86 to 2.96 Å and 1 S at 2.99 Å."}, "r2SCAN_as_relaxed_by_sites_in_the_supercell_eV": {"64": 1.56, "216": 1.56, "64, for the larger cell's form and saddle": 1.56}, "structures": {"about": "The cells are the host's r²SCAN ones. The atoms are those within 4.5 Å of the guest, in Å from it, as r²SCAN relaxed them. The saddle needn't lie beside the lowest form.", "space_group": "F-43m (216)", "conventional_cell_ang": [[5.389, 0.0, 0.0], [0.0, 5.389, 0.0], [0.0, 0.0, 5.389]], "supercell_ang": [[0.0, -16.167, 0.0], [-16.167, 0.0, 0.0], [0.0, 0.0, -16.167]], "lowest_form": ["In 0.00 0.00 0.00", "S 1.25 1.46 1.47", "S 1.24 -1.47 -1.46", "S -1.66 1.35 -1.36", "S -1.65 -1.36 1.36", "Zn -3.05 -0.01 0.00", "Zn 2.56 2.77 -0.03", "Zn 2.56 0.03 -2.78", "Zn 2.56 -2.78 0.04", "Zn 2.56 -0.04 2.78", "Zn -0.24 2.77 2.77", "Zn -0.24 -2.78 -2.77", "Zn -0.11 2.84 -2.84", "Zn -0.11 -2.84 2.84", "Zn -2.99 2.91 0.06", "Zn -2.99 -0.06 -2.92", "Zn -2.99 0.06 2.92", "Zn -2.99 -2.93 -0.06", "S 3.82 1.35 -1.35", "S 3.82 -1.36 1.35", "S 1.12 4.05 -1.33", "S 1.12 1.33 -4.05", "S 1.12 -1.34 4.05", "S 1.11 -4.05 1.34"], "highest_saddle": ["In 0.00 0.00 0.00", "S 0.52 -2.26 -0.57", "S -2.39 0.67 -0.26", "S 0.35 0.73 2.39", "Zn 1.88 -0.83 -1.99", "Zn -1.84 -0.03 2.32", "S 2.90 0.61 -0.36", "Zn -1.10 2.17 -1.79", "S 0.28 0.62 -2.97", "Zn 1.82 2.27 0.92", "S 0.28 3.38 -0.36", "Zn 1.74 -3.51 1.06", "Zn -1.12 -3.50 -1.80", "S -2.51 -2.13 2.44", "Zn 1.73 -0.79 3.77", "Zn -3.78 -0.76 -1.72", "S 3.00 -2.07 2.34", "S -2.41 -2.05 -3.05"]}, "notes_on_the_results": {"doubts": ["In r²SCAN a form with the displaced host atom further from the guest, or the host further rearranged, lies up to 0.3 eV below the lowest compact form. It isn't the zero here, so the barrier may be too low by that much, or the defect may break up before it travels."]}, "warnings_in_any_run_including_those_set_aside": {"cutoff_below_recommended": "The cutoff of 420 eV is below the recommended 500 eV.", "neb_end_point": "The last end point is at least 0.176 eV higher than another geometry on the same side of the energy maximum, so the barrier from this end point is underestimated.", "lost_moment": "An atom or the cell lost its initial magnetic moment."}, "run_times": ["a first look at one charge, with several r²SCAN relaxations side by side, in our DFT code (65 atoms): 317 s on 16 vCPUs (AMD EPYC).", "a stretch of the search, which is many r²SCAN relaxations and elastic bands, in our DFT code, 4 runs (65 to 217 atoms): 252 to 6,596 s each on 16 vCPUs (AMD EPYC).", "r²SCAN single point, in our DFT code, 2 runs (65 atoms): 38 to 45 s each on 16 vCPUs (AMD EPYC).", "r²SCAN single point, at the higher cutoff and on the finer mesh, in our DFT code, 3 runs (217 atoms): 321 to 347 s each on 16 vCPUs (AMD EPYC).", "relaxations in r²SCAN and then in HSE06, in our DFT code (65 atoms): 163 s on 16 vCPUs (AMD EPYC).", "elastic bands in r²SCAN and then in HSE06, with their ends' relaxations, in our DFT code, 2 runs (65 atoms): 650 to 1,043 s each on 16 vCPUs (AMD EPYC).", "HSE06 single point, in our DFT code (65 atoms): 145 s on 16 vCPUs (AMD EPYC).", "r²SCAN single points that test a closed shell against spin-polarised states, in our DFT code (217 atoms): 532 s on 16 vCPUs (AMD EPYC).", "r²SCAN and HSE06 single points that test a closed shell against spin-polarised states, in our DFT code, 2 runs (65 atoms): 433 to 529 s each on 16 vCPUs (AMD EPYC)."]}